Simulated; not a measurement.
{"fragment": "CH4", "formula": "CH4", "face": "Al₃Ti(110)", "about": "Part of a network of reactions for the thermal atomic layer deposition of Al3Ti on itself. The slab was cut from the crystal at rev-vdW-DF2's lattice (a = 3.833, c = 8.610 Å), and is 8.1 Å thick, with its lowest 57% of atoms held and Al outermost. In rev-vdW-DF2 it had the lowest surface energy of 23 endings of 9 low-index faces that aren't polar, each in its smallest cell, at chemical potentials midway between those of the film's equilibria with its two neighbouring solids. In rev-vdW-DF2's tests of this slab with Cl, CO and an adatom, a finer k-mesh than the energies' moved an energy of adsorption by up to 0.03 eV (1.9%), a wider cell (where the site was the same) by 0.007 eV (0.5%), and more held layers by 0.07 eV (4.5%), where the percentages are of those energies' mean size.", "method": "Plane-wave PAW DFT. rev-vdW-DF2 made the structures and vibrations, from starts that learned potentials proposed, and r²SCAN+rVV10, optB88-vdW and RPBE are single points on those structures. optB88-vdW is close kin to rev-vdW-DF2, so their agreement shows little, and RPBE has no dispersion, so it binds large fragments too weakly. A star marks what is adsorbed. Each fragment is alone in its cell on a clean face, where a film that grows is crowded and rough. Energies are electronic, with no zero-point energy unless they say so. The slab is Al66Ti18, with its lowest 48 atoms held, in a cell of 1.40 nm² by 25 Å, with a dipole correction. Its k-mesh is 2×2 shifted for structures and 3×3 shifted for energies, which are extrapolated from a Gaussian smearing of 0.2 eV. Each energy had a search for lower electronic states. rev-vdW-DF2's also tested for a magnet, and the other methods have spin only where it found one. Free molecules and solids were relaxed in rev-vdW-DF2 too, in cells and meshes of their own, and each method has one cutoff for them and the slab. Atoms count as bonded within 1.22 times the sum of their covalent radii plus 0.1 Å, and hollows of different stacking aren't told apart. Wavenumbers are with the slab held still, so by the reduced mass the stretch of a bond to one of its atoms is too low, by up to about half where that atom is much the lighter.", "search": "The learned potential PET-MAD relaxed 32 starts, which were made by docking it at random sites. It then tried 16 changes to the lowest. Another learned potential relaxed 96 more starts. DFT relaxed 5 of the proposed structures.", "known_errors": ["Against 9 binding energies of H, O and small molecules on Ru, Rh and Ir, derived from measurements, the mean absolute error was 0.33 eV (29% of the mean size) in rev-vdW-DF2, 0.49 (43%) in r²SCAN+rVV10, 0.33 (29%) in optB88-vdW and 0.29 (25%) in RPBE. In rev-vdW-DF2, all of them were too strong. RPBE's error is mostly that of NH₃ and two alkanes, which it binds too weakly or not at all. In rev-vdW-DF2, 7 differences between them of over 0.2 eV (0.61 on average) were 25% off, and 100% had the right sign. So rev-vdW-DF2 missed our pass mark (0.2 eV and 25%, with differences under 50% off and 85% right in sign). Trends between faces are barely tested. No measured case had a halogen, a precursor or a large ligand, or was on Mo or a compound.", "A random 75 early fragments were searched again, about three times as hard and from another seed. In rev-vdW-DF2 that found a state over 0.1 eV lower (3% of a mean formation energy) in 6 of them, by at most 0.8 eV. The larger ones among them had had about 50 to 65 starts on PET-MAD, where later ones have 112."], "adsorption_energy_eV": {"reaction": "CH4(g) → CH4*", "rev-vdW-DF2": -0.13, "r²SCAN+rVV10": -0.13, "optB88-vdW": -0.16, "RPBE": 0.05, "range": "0.21 eV, 179% of their mean size (0.03 eV without RPBE)", "signs": "differ, but only by RPBE's"}, "desorption": {"about": "Whole, by detailed balance with an ideal gas, assuming that every collision sticks with no barrier, on 15 sites a nm². It may react sooner. The adsorbate's atoms vibrate harmonically on a rigid slab, with imaginary modes and those under 50 cm⁻¹ raised to that, which understates the entropy of what is loosely bound.", "°C": [200, 300, 400], "rev-vdW-DF2_zero_point_change_on_adsorbing_eV": 0.02, "free_energy_of_adsorption_at_10_Pa_eV": {"rev-vdW-DF2": [0.68, 0.83, 0.98], "r²SCAN+rVV10": [0.68, 0.83, 0.98], "optB88-vdW": [0.65, 0.8, 0.95]}, "log10_rate_constant_per_s": {"rev-vdW-DF2": [11.5, 11.6, 11.6], "r²SCAN+rVV10": [11.5, 11.6, 11.6], "optB88-vdW": [11.2, 11.3, 11.3], "range": [0.3, 0.3, 0.3]}, "unbound_at_this_structure_or_too_weakly_bound_for_a_rate_in": ["RPBE"]}, "in_rev-vdW-DF2": {"bonded": "no bond to the slab", "bonds_to_the_slab_Å": "none, and the nearest contact is 3.50 Å", "own_bonds_Å": {"C1–H2": 1.1, "C1–H3": 1.1, "C1–H4": 1.1, "C1–H5": 1.1}, "bader_charge_e": -0.03, "bader_charges_e": {"C1": -0.01, "H2": -0.0, "H3": -0.01, "H4": -0.01, "H5": 0.0}, "work_function_eV": {"clean": 4.3, "with_it": 4.27}, "largest_move_of_a_slab_atom_Å": 0.0, "wavenumbers_cm-1": "29i 31 66 71 80 98 1284 1287 1288 1502 1506 2938 3038 3046 3053", "structure_Å": "C1 0.00 0.00 3.38; H2 0.01 -0.96 3.91; H3 0.88 0.07 2.73; H4 -0.91 0.07 2.76; H5 0.01 0.82 4.11"}, "run_times": ["a search for a fragment's poses with the learned potential PET-MAD (89 atoms): 87 s on 16 vCPUs (AMD EPYC).", "relaxations with a learned potential, and not DFT (89 atoms): 9 s on one shared H100.", "rev-vdW-DF2 relaxation of a slab, 6 runs (84 to 89 atoms): 22 to 126 s each on 16 vCPUs (AMD EPYC).", "rev-vdW-DF2 single point on a slab, with a search for lower electronic states, 3 runs (84 to 89 atoms): 16 to 228 s each on 16 vCPUs (AMD EPYC).", "r²SCAN+rVV10 single point on a slab, with a search for lower electronic states, 2 runs (84 to 89 atoms): 87 to 112 s each on 16 vCPUs (AMD EPYC).", "optB88-vdW single point on a slab, with a search for lower electronic states, 2 runs (84 to 89 atoms): 23 to 33 s each on 16 vCPUs (AMD EPYC).", "RPBE single point on a slab, with a search for lower electronic states, 2 runs (84 to 89 atoms): 21 to 24 s each on 16 vCPUs (AMD EPYC).", "rev-vdW-DF2 force constants of an adsorbate by finite differences in the DFT code (89 atoms): 405 s on 16 vCPUs (AMD EPYC)."]}